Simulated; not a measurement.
{"formula": "Mg2SnGeN4", "space_group": "Pmn2_1", "property": "point defect", "of": {"defect": "interstitial H"}, "method": {"name": "HSE06 supercell at one k-point, with the atoms held where r²SCAN left them after a search in PBEsol, and corrected for its size", "program": "VASP 6.6.1, with our DFT code for the band gap and the permittivities, and pydefect 0.10.1 for the correction", "known_error": "Hydrogen's levels were 0.09 eV from measured ones on average in eight semiconductors."}, "notes": ["Charges from +1 to −1 were calculated, in a supercell of 64 atoms whose images lie 10.3 Å apart. There, at one mean-value k-point, away from Γ, VASP relaxed eleven defect structures with PBEsol, and then, with r²SCAN, the best at each charge that the defect held. A relaxation stops, often at its first step in the second functional, once it is predicted to gain under 4 meV more in the first or 8 meV in the second, and that gain is counted. One that runs out of steps may have up to 50 meV left. The size correction (after Kumagai and Oba) uses a static permittivity of 7.9 to 9.9 by axis.", "VASP then ran HSE06 on three of the defect's structures and on the perfect cell, with the atoms held. Those are the states that were stable in r²SCAN or might become so, and the hybrid hasn't tested any other charge. The valence-band top is the perfect cell's highest level, moved by r²SCAN's step from its k-point to the true top, and the gap of 2.7 eV is HSE06's by our DFT code. These values leave out spin–orbit coupling, which hardly changes the ground state's gap.", "Only its likeliest places were calculated, so a lower one may have been missed. Only the nearest neighbours are listed, so longer bonds may be left out.", "The remaining notes are on the crystal's structure and ground state.", "The gap in r²SCAN is typically 20 to 30% too narrow, by our tests."], "caution": "Some of these results are doubtful; see the notes after them.", "values": {"host_band_gap_eV": 2.73, "stable_charges": [1, 0], "transition_levels": [{"charges": "+1/0", "above_valence_band_eV": 2.7, "below_conduction_band_eV": 0.03, "kind": "shallow donor"}]}, "structure": {"cell": {"a": 6.532, "b": 5.856, "c": 5.329}, "sites": [["Mg", "4b", 0.249, 0.1658, 0], ["Sn", "2a", 0, 0.3462, 0.4962], ["Ge", "2a", 0, 0.6665, 0.9935], ["N", "2a", 0, 0.364, 0.1066], ["N", "2a", 0, 0.6693, 0.6445], ["N", "4b", 0.2337, 0.824, 0.1063]], "relaxed_in": "r²SCAN", "starting_structure": "a calculated one from the Alexandria database"}, "ground_state": {"method": "r²SCAN", "program": "our DFT code", "energy_above_hull_meV_per_atom": 19, "magnetic_order": "none"}, "notes_on_the_results": {"notes": ["As the Fermi level rises through the gap, the defect's charge goes from +1 to 0. (+1/0) is shallow: no deeper state of its electron was found, and a hydrogen-like model with a calculated band mass of 0.21 free-electron masses binds it by roughly 0.034 eV. No negative state was found to be stable in the gap (though the crossing (+1/−1) lies only 0.10 eV inside the conduction band).", "Counting from the valence-band top, the study from r²SCAN's energies, in the same gap, has (+1/0) shallow, about 0.034 eV from the conduction-band bottom by a hydrogen-like model.", "At a charge of +1, it has 1 N at 1.05 Å.", "In HSE06 some of the charge is in a band at a charge of 0, so that state is left out.", "These further numbers aren't settled. A state at a charge of 0 isn't counted, since some of the charge is in a band. If it is counted, then by HSE06's own states, at +1, 0 and −1, (+1/0) lies 0.50 eV inside the conduction band. The energy of so spread an electron depends on the cell. At its one k-point, the perfect crystal's lowest empty level lies 0.92 eV above the conduction-band bottom, and the electron gains up to 0.16 eV by exchange with itself.", "A shallow level's depth isn't the hybrid's own, since the model takes its mass and permittivity from the study in r²SCAN. HSE06 often makes so wide a gap too narrow, by a few tenths of an eV or, in the widest, by over 2 eV, so levels may lie further from one edge or both than is given, and one just inside the true gap may be missed."]}, "run_times": {"this_property": ["Our DFT code, r²SCAN single point (16 atoms, 48 k-points): 11 s on 4 vCPUs (AMD EPYC).", "Our DFT code, HSE06 single point with band energies (16 atoms, 54 k-points, bands at 2 k-points): 1.7 min on 16 vCPUs (AMD EPYC).", "Our DFT code, r²SCAN single point with band energies (16 atoms, 108 k-points, bands at 4 k-points): 14 s on 4 vCPUs (AMD EPYC).", "Our DFT code, r²SCAN DFPT Γ-point phonons, permittivity and Born charges with their ground state (16 atoms, 72 k-points, further k-points of its own for the field's response): 74 s on 16 vCPUs (AMD EPYC).", "pydefect, finite-size charge corrections, 13 runs: 2 s each on 4 vCPUs (Intel Xeon), summing to 26 s.", "Its runs, timed or not, include those on the perfect crystal, and the semilocal search for the defect's structures."]}}